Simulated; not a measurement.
{"formula": "SrFeNiP2", "space_group": "I-4m2", "property": "electric field gradients and quadrupole couplings", "method": {"name": "r²SCAN", "program": "our DFT code", "known_error": "In our tests on 74 crystals, none a known magnet or with a U, 83 quadrupole couplings lay typically 10% from the measured ones, but small ones can be far off, and in four salts with nearly degenerate d orbitals Fe's Mössbauer splittings were mostly 1.6 to 3 times too large."}, "notes": ["The gradients are for atoms at rest. Vzz is the tensor's principal value of largest size. A coupling is the size of eQVzz/h, for the isotope's tabulated quadrupole moment Q (Stone, IAEA, INDC(NDS)-0833, 2021).", "The gradient at Ni is less sure than the known error says. In our repeats of gradients over 0.3 × 10²¹ V/m² that passed our other checks, our DFT code's and VASP's sizes differed by over a quarter at 17 of 48 sites of Ni and 12 of 44 of Ir, against 4% of all others.", "The gradients are those of the magnetic state, whose order, uneven filling of the orbitals or slight distortion can give a site a gradient or an asymmetry that the structure's symmetry forbids. Where it makes a site's atoms differ, the largest is given. An NQR line leaves out the hyperfine field of that order, which would split it.", "The remaining notes are on the crystal's structure and ground state.", "r²SCAN can give a metal moments that are too large, or that the real one lacks, and can choose the wrong order."], "caution": "Some of these results are doubtful; see the notes after them.", "values": {"sites": {"Sr": {"Vzz_1e21_V_per_m2": -1.85, "asymmetry": 0.07, "isotope": "87Sr", "quadrupole_coupling_size_MHz": 13.6, "highest_NQR_line_MHz": 2.27}, "Fe": {"Vzz_1e21_V_per_m2": 2.61, "asymmetry": 0.07}, "Ni": {"Vzz_1e21_V_per_m2": -0.29, "asymmetry": 0.03, "Vzz_axis": "along c", "isotope": "61Ni", "quadrupole_coupling_size_MHz": 1.12, "highest_NQR_line_MHz": 0.56}, "P": {"Vzz_1e21_V_per_m2": -1.43, "asymmetry": 0.4}}}, "structure": {"cell": {"a": 3.858, "c": 11.53}, "sites": [["Sr", "2a", 0, 0, 0], ["Fe", "2c", 0, 0.5, 0.25], ["Ni", "2d", 0, 0.5, 0.75], ["P", "4e", 0, 0, 0.3496]], "relaxed_in": "r²SCAN", "starting_structure": "a calculated one from the Alexandria database"}, "ground_state": {"method": "r²SCAN", "program": "our DFT code", "energy_above_hull_meV_per_atom": 0, "magnetic_order": "antiferromagnetic"}, "notes_on_the_results": {"notes": ["By Löwdin's projections, Ni's d orbitals hold 8.88 electrons, and dxy + dx²−y² − (dxz + dyz)/2 − dz² is −0.12, with z along the axis of Vzz. These counts move charge from anions to cations, so they compare only between sites with like neighbours, and to about 0.03 electron. A positive imbalance makes Vzz more positive, but uneven p orbitals, which aren't counted, often outweigh it.", "At Sr, Fe and P, a coarser mesh of k-points may change the gradient by up to a quarter, or by 0.04 × 10²¹ V/m² where it is small."]}, "run_times": {"this_property": ["Our DFT code, r²SCAN single point with electric field gradients, 2 runs (10 atoms, spin-polarised): 47 s (1,152 k-points) and 86 s (2,304 k-points) on 16 vCPUs (AMD EPYC).", "Our DFT code, r²SCAN single point (10 atoms, 640 k-points, spin-polarised): 38 s on 16 vCPUs (AMD EPYC).", "Together these used 46 vCPU-minutes."]}}